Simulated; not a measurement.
{"formula": "LiAsSe2", "space_group": "P1", "property": "electric field gradients and quadrupole couplings", "method": {"name": "r²SCAN", "program": "dft", "known_error": "In our tests on 74 crystals, 83 quadrupole couplings of various elements lay typically 10% from the measured ones, and within 25% four times in five, though small ones can be far off."}, "notes": ["The gradients are for atoms at rest. Vzz is the tensor's principal value of largest size. A coupling is the size of eQVzz/h, for the isotope's tabulated quadrupole moment Q (Stone, IAEA, INDC(NDS)-0833, 2021). A site's number counts its element's sites in the structure's order."], "caution": "The crystal's structure or ground state is in some doubt; see the notes after the results.", "structure": {"cell": {"a": 5.546, "b": 5.603, "c": 6.732, "alpha": 112.16, "beta": 109.68, "gamma": 91.45}, "sites": [["Li", "1a", 0, 0, 0], ["Li", "1a", 0.2525, 0.7535, 0.4938], ["As", "1a", 0.5168, 0.4265, 0.9747], ["As", "1a", 0.7827, 0.2679, 0.4894], ["Se", "1a", 0.1913, 0.2281, 0.4514], ["Se", "1a", 0.4719, 0.9928, 0.9451], ["Se", "1a", 0.7125, 0.6619, 0.4138], ["Se", "1a", 0.9362, 0.4767, 0.9233]], "relaxed_in": "r²SCAN", "starting_structure": "a calculated one from the Alexandria database"}, "values": {"sites": {"Li1": {"Vzz_1e21_V_per_m2": -0.046, "asymmetry": 0.52, "isotope": "7Li", "quadrupole_coupling_size_MHz": 0.045, "highest_NQR_line_MHz": 0.023}, "Li2": {"Vzz_1e21_V_per_m2": -0.042, "asymmetry": 0.68, "isotope": "7Li", "quadrupole_coupling_size_MHz": 0.04, "highest_NQR_line_MHz": 0.022}, "As1": {"Vzz_1e21_V_per_m2": -15.5, "asymmetry": 0.39, "Vzz_axis": "at 28° to its shortest bond (to Se)", "isotope": "75As", "quadrupole_coupling_size_MHz": 117, "highest_NQR_line_MHz": 59.8}, "As2": {"Vzz_1e21_V_per_m2": -15.0, "asymmetry": 0.47, "Vzz_axis": "at 35° to its shortest bond (to Se)", "isotope": "75As", "quadrupole_coupling_size_MHz": 113, "highest_NQR_line_MHz": 58.5}, "Se1": {"Vzz_1e21_V_per_m2": 38.7, "asymmetry": 0.27}, "Se2": {"Vzz_1e21_V_per_m2": 39.3, "asymmetry": 0.09}, "Se3": {"Vzz_1e21_V_per_m2": -35.6, "asymmetry": 0.38}, "Se4": {"Vzz_1e21_V_per_m2": -35.6, "asymmetry": 0.44}}}, "ground_state": {"method": "r²SCAN", "program": "dft", "energy_above_hull_meV_per_atom": 12, "magnetic_order": "none"}, "notes_on_the_results": {"notes": ["By Löwdin's projections, As1's p orbital along the axis of Vzz holds 1.05 electrons, and the two across it 0.88 each on average; As2's p orbital along the axis of Vzz holds 1.07 electrons, and the two across it 0.87 each on average. These counts move charge from anions to cations, so they compare only between sites with like neighbours, and to about 0.03 electron. In our tests an imbalance of under 0.2 electron followed the gradient poorly.", "The remaining notes are on the crystal's structure and ground state.", "The crystal lies 12 meV per atom above another structure of this formula, a measured one (COD 4102046) in space group Cc.", "At its size, the gap in r²SCAN is typically 20 to 40% too narrow, by our tests, and can be under half the real one."]}, "run_times": {"this_property": ["r²SCAN single point with electric field gradients (8 atoms, 245 k-points): 9 s on 16 vCPUs (Intel Xeon).", "r²SCAN single point (8 atoms, 245 k-points): 19 s on 16 vCPUs (Intel Xeon).", "Together these used 7.5 vCPU-minutes."]}}